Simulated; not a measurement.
{"material": "amorphous Al₀.₆P₀.₄O₁.₃₈N₀.₃₅ on GaN", "family": "amorphous insulators on GaN and silicon carbide", "design": {"channel": "GaN", "host": "Al", "guest": "P", "share": 0.4, "nitrogen": 0.2}, "what": "one cell of amorphous Al₀.₆P₀.₄O₁.₃₈N₀.₃₅", "formula": "Al27N15O63P18", "method": "Quenched from the melt with the learned potential PET-MAD, which also gave the vibrations, and relaxed with its cell in r²SCAN (our DFT code). The gap with vibrations is from one snapshot, so its difference from the gap at rest is noisy. A gap is at Γ. It passes over one filled level for every 20 anions, and up to as many empty ones that are spread over fewer than ten atoms. The optical permittivity is from r²SCAN in VASP.", "check_against_measurements": {"summary": "Barriers for holes were compared with 18 photoemission values from three groups, mostly of simple oxides on GaN. A change of insulator within one group's values was 0.63 eV off, against 1.03 eV for predicting no change, but among the metal oxides alone it was hardly better than predicting no change. Barriers for electrons failed the same check (1.6 eV off, no better than no change), and oxynitrides, the interface's own dipole and the other properties are unchecked.", "properties": {"barrier for holes": {"bar": "missed, with an error in a change of 0.63 eV, where 0.5 was allowed and predicting no change gives 1.03", "least_change_taken_as_resolved": "0.65 eV"}}, "failed": {"barrier for electrons": "an error in a change of 1.63 eV, against a bar of 0.50 and 1.60 for predicting no change"}}, "known_limit": "Against 12 measured cases on GaN and SiC, ten of this method's conduction edges were within about 0.8 eV, as often high as low. MgO's was about 3 eV too low, and that of an oxide of Al and Ti 1.5 eV too high. So a change in the barrier for electrons between insulators was no better than predicting none.", "caveats": ["By our own rule, a cell is partly crystallised if its cations' strongest Bragg peak is over half a perfect crystal's. Glassy ones have 0.15 to 0.4 of it, and some lie between.", "The hybrid's gaps of these glasses can miss those of real films by about 2 eV either way. Silica's is 9.9 eV against a measured 8.9 (Afanas'ev and Stesmans, 2000), and MgO's barriers on GaN are 2.3 eV for holes and 0.1 for electrons, against a measured 1.2 and 2.8 (Supardan and colleagues, 2019)."], "quench_ps": 14.4, "partly_crystallised": false, "density_g_cm3": 2.528, "optical_permittivity_zz": 2.53, "gap_ev": {"r2scan": 4.251, "hse06": 5.315, "dielectric_dependent_pbe0": 7.481, "dielectric_dependent_pbe0_with_vibrations": 7.303}, "cations": {"Al": {"anions_around": 4.296, "median_bond_angstrom": 1.79}, "P": {"anions_around": 4.0, "median_bond_angstrom": 1.55}}, "largest_force_left_ev_angstrom": 0.021, "structure_from_learned_potential": {"lattice_angstrom": [[11.86, 0.0, 0.0], [0.0, 11.86, 0.0], [0.0, 0.0, 11.86]], "sites_fractional": [["Al", 0.6937, 0.9891, 0.8836], ["O", 0.8883, 0.4314, 0.785], ["O", 0.0179, 0.0894, 0.9737], ["O", 0.9499, 0.9763, 0.1275], ["P", 0.9952, 0.3931, 0.0839], ["Al", 0.2144, 0.7054, 0.2301], ["O", 0.9569, 0.6438, 0.6803], ["P", 0.7728, 0.3849, 0.7639], ["P", 0.5408, 0.1634, 0.3323], ["Al", 0.7018, 0.0089, 0.1284], ["P", 0.1299, 0.592, 0.46], ["O", 0.432, 0.2236, 0.298], ["O", 0.705, 0.4072, 0.8755], ["O", 0.2416, 0.3524, 0.2444], ["O", 0.6992, 0.8548, 0.8083], ["Al", 0.4511, 0.9136, 0.3717], ["P", 0.442, 0.7383, 0.2082], ["O", 0.3777, 0.302, 0.8011], ["Al", 0.3122, 0.234, 0.6835], ["P", 0.3682, 0.4171, 0.8587], ["N", 0.3984, 0.9729, 0.9945], ["P", 0.0978, 0.0812, 0.3484], ["O", 0.2823, 0.1549, 0.1275], ["N", 0.1523, 0.4828, 0.39], ["O", 0.052, 0.1392, 0.2417], ["O", 0.8, 0.6237, 0.5471], ["O", 0.8878, 0.4653, 0.0525], ["O", 0.7675, 0.9385, 0.0096], ["O", 0.7812, 0.254, 0.7478], ["O", 0.7056, 0.4374, 0.6708], ["O", 0.5733, 0.5844, 0.5078], ["O", 0.1312, 0.7178, 0.8208], ["O", 0.0629, 0.3922, 0.9696], ["P", 0.8418, 0.8606, 0.4684], ["O", 0.4214, 0.6762, 0.3223], ["O", 0.9893, 0.5928, 0.4738], ["O", 0.2223, 0.1159, 0.354], ["N", 0.3673, 0.9569, 0.7106], ["O", 0.5713, 0.0001, 0.6247], ["Al", 0.1121, 0.8447, 0.8818], ["P", 0.4889, 0.0633, 0.9551], ["N", 0.1781, 0.592, 0.586], ["N", 0.5443, 0.0462, 0.8277], ["P", 0.4782, 0.0401, 0.7055], ["Al", 0.2293, 0.4636, 0.6544], ["Al", 0.2412, 0.8213, 0.5005], ["O", 0.511, 0.0476, 0.3793], ["Al", 0.9718, 0.1277, 0.118], ["Al", 0.5444, 0.6867, 0.4122], ["P", 0.8768, 0.1566, 0.7691], ["O", 0.7778, 0.2864, 0.285], ["O", 0.1632, 0.9202, 0.5727], ["O", 0.6958, 0.3143, 0.0962], ["N", 0.1565, 0.7169, 0.3975], ["O", 0.6053, 0.0454, 0.0144], ["Al", 0.907, 0.1152, 0.5079], ["O", 0.1232, 0.9701, 0.8038], ["O", 0.4896, 0.8569, 0.2378], ["Al", 0.401, 0.8139, 0.9874], ["Al", 0.6446, 0.6949, 0.0636], ["O", 0.3111, 0.3861, 0.9727], ["N", 0.0506, 0.4393, 0.191], ["O", 0.6544, 0.6453, 0.7978], ["O", 0.7637, 0.7351, 0.1461], ["Al", 0.0212, 0.3818, 0.83], ["Al", 0.0304, 0.8098, 0.3463], ["O", 0.6714, 0.5559, 0.0144], ["Al", 0.2105, 0.9966, 0.6821], ["Al", 0.2612, 0.0318, 0.034], ["N", 0.5545, 0.7636, 0.95], ["O", 0.2709, 0.3402, 0.5985], ["O", 0.91, 0.1128, 0.6543], ["O", 0.4835, 0.4677, 0.8882], ["P", 0.1653, 0.4585, 0.2582], ["O", 0.5351, 0.6675, 0.1534], ["P", 0.728, 0.2906, 0.4148], ["O", 0.9887, 0.2261, 0.807], ["Al", 0.6962, 0.5195, 0.5391], ["Al", 0.3167, 0.2403, 0.0035], ["N", 0.6213, 0.1418, 0.2197], ["O", 0.3465, 0.7864, 0.8455], ["O", 0.3122, 0.5009, 0.78], ["O", 0.2247, 0.5613, 0.2024], ["O", 0.9839, 0.848, 0.9576], ["Al", 0.1099, 0.1149, 0.8512], ["O", 0.077, 0.9538, 0.3433], ["Al", 0.6096, 0.533, 0.8803], ["Al", 0.2884, 0.215, 0.2655], ["O", 0.8032, 0.1316, 0.1355], ["Al", 0.7511, 0.4324, 0.0292], ["N", 0.8621, 0.808, 0.3382], ["Al", 0.5972, 0.8594, 0.5894], ["O", 0.7312, 0.8409, 0.5315], ["O", 0.9486, 0.2729, 0.0938], ["O", 0.2295, 0.1433, 0.9326], ["O", 0.4535, 0.1851, 0.9796], ["Al", 0.0974, 0.6216, 0.721], ["O", 0.1758, 0.9096, 0.0229], ["O", 0.3248, 0.7651, 0.6265], ["P", 0.6051, 0.7657, 0.8236], ["O", 0.5187, 0.8225, 0.472], ["O", 0.3142, 0.8869, 0.3946], ["O", 0.4322, 0.1499, 0.6579], ["N", 0.3351, 0.753, 0.1274], ["P", 0.721, 0.2231, 0.184], ["O", 0.7031, 0.9133, 0.2398], ["O", 0.8554, 0.9884, 0.4599], ["N", 0.5212, 0.7916, 0.7167], ["Al", 0.0475, 0.8719, 0.0952], ["O", 0.8189, 0.229, 0.4816], ["O", 0.1043, 0.4657, 0.7464], ["Al", 0.9072, 0.9776, 0.97], ["O", 0.039, 0.1329, 0.4513], ["O", 0.6667, 0.7217, 0.331], ["O", 0.1968, 0.1433, 0.7154], ["P", 0.3854, 0.8186, 0.7253], ["O", 0.0806, 0.776, 0.2011], ["P", 0.9201, 0.6667, 0.56], ["P", 0.7484, 0.7931, 0.2618], ["N", 0.9449, 0.7972, 0.5277], ["O", 0.736, 0.415, 0.4427], ["N", 0.6086, 0.2387, 0.42], ["N", 0.8287, 0.067, 0.8509]]}, "structure_after_r2scan": {"lattice_angstrom": [[12.139, -0.171, 0.289], [-0.171, 11.55, 0.114], [0.289, 0.114, 11.742]], "sites_fractional": [["Al", 0.6939, 0.9916, 0.8823], ["O", 0.897, 0.438, 0.777], ["O", 0.0131, 0.0881, 0.9662], ["O", 0.9363, 0.9751, 0.1272], ["P", 0.9917, 0.3982, 0.0805], ["Al", 0.2035, 0.7087, 0.2236], ["O", 0.9669, 0.6612, 0.6816], ["P", 0.7833, 0.3868, 0.7648], ["P", 0.5324, 0.1687, 0.3357], ["Al", 0.6916, 0.0079, 0.1281], ["P", 0.1283, 0.5898, 0.4512], ["O", 0.4294, 0.2279, 0.2959], ["O", 0.719, 0.4059, 0.8819], ["O", 0.2406, 0.3539, 0.2357], ["O", 0.7021, 0.8596, 0.8021], ["Al", 0.4471, 0.9114, 0.3891], ["P", 0.4373, 0.7385, 0.2218], ["O", 0.3528, 0.3011, 0.8091], ["Al", 0.3163, 0.236, 0.6771], ["P", 0.3702, 0.4251, 0.8541], ["N", 0.3975, 0.9743, 0.9962], ["P", 0.0914, 0.0888, 0.335], ["O", 0.2905, 0.1577, 0.1196], ["N", 0.1471, 0.4752, 0.3869], ["O", 0.0604, 0.1382, 0.2188], ["O", 0.809, 0.62, 0.5599], ["O", 0.8901, 0.4772, 0.0588], ["O", 0.7593, 0.9359, 0.0091], ["O", 0.7932, 0.2546, 0.7457], ["O", 0.7113, 0.4371, 0.6778], ["O", 0.5773, 0.582, 0.5229], ["O", 0.1354, 0.7109, 0.8301], ["O", 0.0596, 0.4064, 0.9627], ["P", 0.8376, 0.8582, 0.4591], ["O", 0.4214, 0.6687, 0.337], ["O", 0.9944, 0.5837, 0.4845], ["O", 0.213, 0.1221, 0.348], ["N", 0.3731, 0.9519, 0.7121], ["O", 0.574, 0.0048, 0.6188], ["Al", 0.1106, 0.8397, 0.8896], ["P", 0.4908, 0.0661, 0.953], ["N", 0.188, 0.6097, 0.573], ["N", 0.5478, 0.0464, 0.8244], ["P", 0.4825, 0.0418, 0.7044], ["Al", 0.2421, 0.4776, 0.6493], ["Al", 0.2421, 0.7848, 0.521], ["O", 0.4967, 0.0536, 0.3927], ["Al", 0.9664, 0.1283, 0.1097], ["Al", 0.5424, 0.6797, 0.4216], ["P", 0.8861, 0.1572, 0.7634], ["O", 0.7788, 0.2793, 0.2901], ["O", 0.1626, 0.8789, 0.6002], ["O", 0.6976, 0.3215, 0.1057], ["N", 0.152, 0.7149, 0.3855], ["O", 0.6026, 0.0487, 0.0125], ["Al", 0.8976, 0.1206, 0.5005], ["O", 0.1277, 0.9657, 0.8077], ["O", 0.4823, 0.8608, 0.2505], ["Al", 0.4056, 0.8125, 0.9956], ["Al", 0.6388, 0.6952, 0.0654], ["O", 0.3232, 0.4015, 0.9776], ["N", 0.0479, 0.4276, 0.1912], ["O", 0.6601, 0.6466, 0.8009], ["O", 0.7578, 0.7295, 0.1431], ["Al", 0.0247, 0.3876, 0.8229], ["Al", 0.0285, 0.8085, 0.3506], ["O", 0.6648, 0.5533, 0.0166], ["Al", 0.2172, 0.9823, 0.6826], ["Al", 0.261, 0.0314, 0.0335], ["N", 0.5568, 0.7677, 0.954], ["O", 0.2883, 0.353, 0.5955], ["O", 0.9198, 0.1171, 0.6456], ["O", 0.4933, 0.4579, 0.8598], ["P", 0.1603, 0.4539, 0.252], ["O", 0.5282, 0.6716, 0.1592], ["P", 0.7199, 0.2918, 0.418], ["O", 0.9954, 0.2296, 0.7987], ["Al", 0.6993, 0.5211, 0.545], ["Al", 0.322, 0.2451, 0.9872], ["N", 0.6168, 0.1399, 0.2251], ["O", 0.3528, 0.7785, 0.8587], ["O", 0.3197, 0.5123, 0.7759], ["O", 0.2138, 0.5632, 0.1927], ["O", 0.9797, 0.8428, 0.9615], ["Al", 0.1142, 0.1124, 0.8477], ["O", 0.0716, 0.9577, 0.3413], ["Al", 0.6167, 0.5242, 0.8794], ["Al", 0.2926, 0.2178, 0.2562], ["O", 0.796, 0.1307, 0.1335], ["Al", 0.7567, 0.4413, 0.0344], ["N", 0.8533, 0.8051, 0.3303], ["Al", 0.6016, 0.8599, 0.5909], ["O", 0.7343, 0.8327, 0.536], ["O", 0.9395, 0.2754, 0.0824], ["O", 0.2273, 0.1438, 0.9305], ["O", 0.4578, 0.1917, 0.9691], ["Al", 0.1025, 0.6325, 0.7164], ["O", 0.1686, 0.9095, 0.0271], ["O", 0.338, 0.7464, 0.6436], ["P", 0.6091, 0.7671, 0.8256], ["O", 0.5253, 0.8206, 0.4769], ["O", 0.3163, 0.8757, 0.4266], ["O", 0.4381, 0.1562, 0.6624], ["N", 0.336, 0.7556, 0.1405], ["P", 0.7193, 0.2223, 0.1882], ["O", 0.6939, 0.9077, 0.2405], ["O", 0.8499, 0.9899, 0.4514], ["N", 0.5267, 0.791, 0.7229], ["Al", 0.0358, 0.8739, 0.098], ["O", 0.7959, 0.2223, 0.4915], ["O", 0.1124, 0.4728, 0.7355], ["Al", 0.9001, 0.9725, 0.9678], ["O", 0.0225, 0.1483, 0.4285], ["O", 0.6632, 0.7084, 0.3333], ["O", 0.2039, 0.1365, 0.7046], ["P", 0.3934, 0.8111, 0.7356], ["O", 0.0712, 0.7748, 0.2008], ["P", 0.9256, 0.6681, 0.562], ["P", 0.742, 0.7873, 0.26], ["N", 0.9453, 0.7975, 0.5079], ["O", 0.7383, 0.419, 0.4434], ["N", 0.5971, 0.2517, 0.4178], ["N", 0.8331, 0.0644, 0.8469]]}, "run_times": ["r²SCAN and HSE06 on the channel's crystal in our DFT code (4 atoms): 11 s on 16 vCPUs (Intel Xeon).", "melt, quench and vibrations of the glass with PET-MAD, 6 runs (123 atoms): 1,930 to 3,199 s each on 4 vCPUs (AMD EPYC).", "r²SCAN relaxation of the glass in our DFT code, 4 runs (123 atoms): 199 to 381 s each on 16 vCPUs (Intel Xeon).", "levels of the glass in our DFT code, once with HSE06 and twice with dielectric-dependent PBE0, 4 runs (123 atoms): 286 to 351 s each on 16 vCPUs (Intel Xeon).", "r²SCAN relaxation of the glass in our DFT code, with no result, 2 runs: 347 to 522 s each on 16 vCPUs (Intel Xeon).", "melt and quench of the insulator on the channel with PET-MAD, 10 runs (299 atoms): 943 to 1,891 s each on 16 vCPUs (AMD EPYC, Intel Xeon).", "r²SCAN relaxation of the stack in our DFT code, 10 runs (389 atoms): 384 to 1,148 s each on 16 vCPUs (Intel Xeon)."]}